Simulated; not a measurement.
{"formula": "Cs2NiPu3O12", "space_group": "P-1", "property": "magnetic ground state among collinear orders", "method": {"name": "r²SCAN+U (U = 2.4 eV on Ni and 1 eV on Pu)", "program": "dft", "known_error": "On oxides and halides with a U in our tests, it told rightly whether a magnet has a net moment or is an antiferromagnet in 158 of 184, missed measured ordered moments by 0.3 μB on average, and gave an order to 10 of 11 that really have none."}, "notes": ["The moments are spins alone, and a site's is that within a sphere whose radius is about 0.4 of its atom's shortest bond.", "A label such as Pu3 counts that element's sites, in the structure's order.", "The values with spin–orbit coupling rest on a further run, with no atom moved and the spins started along c. All the others leave it out. A small change in an actinide's spin doesn't show that the coupling matters little.", "The moments on plutonium are the spins alone, without the orbital moment, which opposes the spin and is usually as large or larger. The real moments on plutonium, and their order, may be quite different, or they may vanish.", "In our tests on oxides, the gap in r²SCAN with a U missed measured ones by 0.5 eV on average, and was about as often too wide as too narrow.", "With spin–orbit coupling a gap in r²SCAN+U is usually too narrow, so it needn't be nearer the real one than the gap without.", "With a U, an order of the d orbitals can distort a crystal far more than it really does."], "caution": "Some of these results are doubtful; see the notes after them.", "values": {"magnetic_order": "ferromagnetic", "kind_of_order_is_decided_in_this_method": true, "net_moment_μB_per_formula_unit": 6.0, "magnetisation_T": 0.23, "site_moments_μB": {"Ni": 1.64, "Pu3": 1.83, "Pu2": 1.23, "Pu1": 1.15, "O1": -0.06, "O5": -0.09, "O3": -0.06, "O6": -0.12, "O2": -0.11, "O4": -0.09}, "with_spin_orbit": {"sizes_of_spin_moments_μB": {"Ni": 1.64, "Pu": {"from": 1.09, "to": 1.68}}, "net_spin_moment_μB_per_formula_unit": 5.81}, "without_it_on_the_same_k_points": {"sizes_of_spin_moments_μB": {"Ni": 1.64, "Pu": {"from": 1.15, "to": 1.83}}, "net_spin_moment_μB_per_formula_unit": 6.0}, "list_of_orders": [{"order": "parallel spins", "energy_meV_per_magnetic_atom": 0}, {"order": "spins opposed in none of the Ni–Pu3 pairs at 3.65 Å, none of the Ni–Pu2 pairs at 3.67 Å and half of the Ni–Pu1 pairs at 3.68 Å", "energy_meV_per_magnetic_atom": 4.4}, {"order": "spins opposed in none of the Ni–Pu3 pairs at 3.65 Å, none of the Ni–Pu2 pairs at 3.67 Å and all of the Ni–Pu1 pairs at 3.68 Å", "energy_meV_per_magnetic_atom": 5.7}, {"order": "Ni opposed to Pu (spins opposed in all of the Ni–Pu3 pairs at 3.65 Å, all of the Ni–Pu2 pairs at 3.67 Å and all of the Ni–Pu1 pairs at 3.68 Å)", "energy_meV_per_magnetic_atom": 33}]}, "structure": {"cell": {"a": 7.297, "b": 7.348, "c": 7.363, "alpha": 64.96, "beta": 64.75, "gamma": 64.94}, "sites": [["Cs", "2i", 0.3691, 0.3809, 0.3699], ["Ni", "1a", 0, 0, 0], ["Pu", "1b", 0, 0, 0.5], ["Pu", "1c", 0, 0.5, 0], ["Pu", "1d", 0.5, 0, 0], ["O", "2i", 0.0462, 0.0683, 0.6899], ["O", "2i", 0.0556, 0.6629, 0.6957], ["O", "2i", 0.066, 0.6898, 0.051], ["O", "2i", 0.3001, 0.937, 0.3513], ["O", "2i", 0.3154, 0.9501, 0.9291], ["O", "2i", 0.3294, 0.3169, 0.9366]], "relaxed_in": "r²SCAN+U (U = 2.4 eV on Ni and 1 eV on Pu)", "starting_structure": "a calculated one from the Alexandria database"}, "ground_state": {"method": "r²SCAN+U", "program": "dft", "energy_above_hull_meV_per_atom": 47}, "notes_on_the_results": {"notes": ["By their coarse meshes of k-points, the list's energies can be several meV off.", "The crystal's relaxation began in space group R-3m with 18 atoms in the primitive cell, and didn't keep that symmetry.", "The pairs that O bridges at over 140° are Ni–O–Pu at 3.65 Å (141°) and 3.68 Å (142 to 143°).", "This is the lowest state found from 35 collinear starts. The list's distances and energies, per Ni or Pu atom, are from rougher runs with fewer k-points, on the structure relaxed from parallel spins. With the full k-points, and relaxed only where that promised a gain, the best other state lies 4.7 meV per Ni or Pu atom higher. The list leaves out further states, from +8.4 up.", "The electrons with a U may settle in several states, and this is the lowest that a search found in this cell. The orbitals with a U have less symmetry than the starting structure, and the atoms were free to follow. A run that starts from free atoms' orbitals, with high parallel spins, ends instead in a metal. That lies 3 meV per atom above the lowest state that a search of the orbitals finds, with both on a starting guess that a learned potential had relaxed and DFT hadn't."]}}